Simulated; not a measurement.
{"formula": "CuI", "space_group": "P-3m1", "property": "electronic permittivity and Born charges", "method": {"name": "HSE06 perturbation theory, with the ions held, on the structure from r²SCAN+rVV10", "program": "dft", "known_error": "In our tests of HSE06 on 19 crystals without moments, the electronic permittivity was typically 2% from the measured one, and at worst 35% too low."}, "notes": ["The indices and the reflectance, at normal incidence, hold well below the gap and above the vibrations, and the polarisability is by Clausius and Mossotti's relation. A single permittivity is a mean over directions, and the single index and the reflectance follow from the mean electronic permittivity. The principal indices are listed lowest first, and the birefringence is their spread.", "Tensors have x along a and y in the plane of a and b, and a Born tensor is that of the atom at its site's listed position, with a row for each direction of the field.", "The structure's stability wasn't tested in HSE06.", "The values leave out spin–orbit coupling.", "The remaining notes are on the crystal's structure and ground state.", "r²SCAN binds monovalent Cu in halides too weakly against divalent Cu and the metal, by 0.3 to 0.5 eV for each Cu atom in our tests against measurement. So it makes the real CuCl, CuBr and CuI unstable, and halides with less Cu too stable.", "r²SCAN+rVV10 puts Cu's and Ag's filled d levels too high, so such a compound's gap is typically 1 to 2 eV too narrow, and can close.", "With spin–orbit coupling a gap in r²SCAN+rVV10 is usually too narrow, so it needn't be nearer the real one than the gap without."], "values": {"electronic_permittivity": 4.95, "refractive_index": 2.22, "principal_refractive_indices": [2.169, 2.252, 2.252], "birefringence": 0.083, "reflectance_below_the_gap": 0.144, "electronic_polarisability_Å3_per_formula_unit": 7.1, "electronic_permittivity_tensor": [[5.07, 0, 0], [0, 5.07, 0], [0, 0, 4.7]], "born_charges_e": [{"site": "Cu", "mean": 0.91, "tensor": [[1.0, 0, 0], [0, 1.0, 0], [0, 0, 0.73]]}, {"site": "I", "mean": -0.91, "tensor": [[-1.0, 0, 0], [0, -1.0, 0], [0, 0, -0.73]]}]}, "measured": ["Measured on CuI (F-43m): electronic permittivity 4.84.", "Measured on CuI (F-43m): electronic permittivity 5.5 (optical dielectric constant).", "Measured on CuI (cubic, F-43m): refractive index 2.346 (at 589 nm).", "Measured on CuI (phase not stated): refractive index 2.346 (at 589 nm, cubic form).", "Measured on CuI (F-43m): refractive index 2.437 (at 488 nm)."], "structure": {"cell": {"a": 4.095, "c": 7.211}, "sites": [["Cu", "2d", "1/3", "2/3", 0.0927], ["I", "2d", "1/3", "2/3", 0.7356]], "relaxed_in": "r²SCAN+rVV10", "starting_structure": "a calculated one from the Open Quantum Materials Database"}, "ground_state": {"method": "r²SCAN+rVV10", "program": "dft", "energy_above_hull_meV_per_atom": 13, "magnetic_order": "none"}, "run_times": {"this_property": ["HSE06 single point (4 atoms, 75 k-points): 17 s on 16 vCPUs (AMD EPYC).", "HSE06 DFPT permittivity and Born charges with their ground state (4 atoms, 75 k-points, 600-point k-mesh for the field's response in a reduced basis, 864-point k-mesh for the sum of the electric susceptibility, 18-point k-mesh for the exact exchange in that response): 4.6 min on 16 vCPUs (AMD EPYC).", "Together these used 78 vCPU-minutes."]}}